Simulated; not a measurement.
{"formula": "C7H5CdN3S2", "space_group": "P2_1/c", "property": "band gap under pressure", "method": {"name": "r²SCAN+rVV10, from cells of slightly less and more volume with the shape and atoms relaxed, at 0 K", "program": "dft", "known_error": "In our tests of r²SCAN on nine mostly stiff crystals without moments, the gap's dE/d ln V was on average 1.0 eV from the measured one and its dE/dP 7 meV per GPa, though a soft crystal's error per GPa can be many times that."}, "notes": ["Its molecules, chains or layers are only weakly bound to one another, so the modulus, and any slope per GPa, is rough.", "The remaining notes are on the crystal's structure and ground state.", "The gap in r²SCAN+rVV10 is typically 20 to 30% too narrow, by our tests."], "structure": {"cell": {"a": 5.938, "b": 12.078, "c": 13.427, "beta": 102.74}, "sites": [["Cd", "4e", 0.1279, 0.1579, 0.0233], ["C", "4e", 0.0401, 0.0248, 0.6661], ["C", "4e", 0.1666, 0.6483, 0.1126], ["C", "4e", 0.1837, 0.0046, 0.382], ["C", "4e", 0.2184, 0.5486, 0.1637], ["C", "4e", 0.2205, 0.1061, 0.4306], ["C", "4e", 0.3202, 0.7177, 0.3644], ["C", "4e", 0.4438, 0.5818, 0.5932], ["N", "4e", 0.0485, 0.1767, 0.4338], ["N", "4e", 0.1486, 0.6934, 0.3883], ["N", "4e", 0.3806, 0.1098, 0.9243], ["H", "4e", 0.0737, 0.1032, 0.7057], ["H", "4e", 0.3008, 0.7083, 0.1093], ["H", "4e", 0.3276, 0.5501, 0.8807], ["H", "4e", 0.3949, 0.5302, 0.2018], ["H", "4e", 0.3922, 0.1326, 0.4693], ["S", "4e", 0.2014, 0.5446, 0.6233], ["S", "4e", 0.4451, 0.2465, 0.6719]], "relaxed_in": "r²SCAN+rVV10", "starting_structure": "a measured one from the Crystallography Open Database"}, "values": {"gap_slope_with_pressure_meV_per_GPa": null, "gap_slope_with_log_volume_eV": null, "least_direct_gap_slope_with_log_volume_eV": 1.31, "hydrostatic_bulk_modulus_GPa": 14.5}, "ground_state": {"method": "r²SCAN+rVV10", "program": "dft", "energy_above_hull_meV_per_atom": 251, "band_gap_eV": 3.46, "magnetic_order": "none"}, "notes_on_the_results": {"notes": ["With 2% less and more volume (steps of 0.02 in ln V), and the shape and atoms relaxed, the pressure changes by +0.32 and −0.26 GPa, which is a bulk modulus of 14.5 GPa. Each 1% of volume changes a by 0.06%, b by 0.30% and c by 0.61%, and the angles too.", "The r²SCAN+rVV10 gap changes by −36 meV when squeezed and by +25 meV when stretched. Those make no single slope, as the bottom of the conduction bands moves to another k-point when squeezed. The squeezed side alone gives a dE/d ln V of 1.81 eV and the stretched side 1.26, and neither counts as a result.", "The least direct gap changes by −28 meV when squeezed and by +24 meV when stretched, so its dE/d ln V is 1.31 eV and its dE/dP is −90.6 meV per GPa."]}, "run_times": {"this_property": ["r²SCAN+rVV10 relaxation in a fixed cell, 7 runs (72 atoms, 48 k-points): from 19 s (1 step) to 2.6 min (7 steps) on 16 vCPUs, summing to 7.7 min.", "r²SCAN+rVV10 single point with band energies, 3 runs (72 atoms, 12 k-points, bands at 31 k-points): 18 to 45 s each on 16 vCPUs, summing to 89 s.", "Together these used 2.4 vCPU-hours."]}}